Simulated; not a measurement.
{"formula": "NbV3Se2S6", "space_group": "Pmm2", "property": "electric field gradients and quadrupole couplings", "method": {"name": "r²SCAN+rVV10", "program": "dft", "known_error": "In our tests on 74 crystals, none a known magnet or with a U, 83 quadrupole couplings lay typically 10% from the measured ones, but small ones can be far off, and in four salts with nearly degenerate d orbitals Fe's Mössbauer splittings were mostly 1.6 to 3 times too large."}, "notes": ["The gradients are for atoms at rest. Vzz is the tensor's principal value of largest size. A coupling is the size of eQVzz/h, for the isotope's tabulated quadrupole moment Q (Stone, IAEA, INDC(NDS)-0833, 2021). A site's number counts its element's sites in the structure's order.", "The gradients are those of the magnetic state, whose order, uneven filling of the orbitals or slight distortion can give a site a gradient or an asymmetry that the structure's symmetry forbids. Where it makes a site's atoms differ, the largest is given. An NQR line leaves out the hyperfine field of that order, which would split it.", "The remaining notes are on the crystal's structure and ground state.", "r²SCAN+rVV10 can give a metal moments that are too large, or that the real one lacks, and can choose the wrong order."], "caution": "The crystal's structure or ground state is in some doubt; see the notes after the results.", "structure": {"cell": {"a": 3.264, "b": 12.424, "c": 5.642}, "sites": [["Nb", "1a", 0, 0, 0], ["V", "1b", 0, 0.5, 0.3429], ["V", "1c", 0.5, 0, 0.4992], ["V", "1d", 0.5, 0.5, 0.8271], ["Se", "2g", 0, 0.3723, 0.0021], ["S", "2g", 0, 0.1213, 0.3411], ["S", "2h", 0.5, 0.1247, 0.8239], ["S", "2h", 0.5, 0.3815, 0.5014]], "relaxed_in": "r²SCAN+rVV10", "starting_structure": "a calculated one, made by putting other elements into a structure from the Materials Project or the Crystallography Open Database and relaxing it with the learned potential PET-OMat"}, "values": {"sites": {"Nb": {"Vzz_1e21_V_per_m2": -10.5, "asymmetry": 0.15, "Vzz_axis": "along b", "isotope": "93Nb", "quadrupole_coupling_size_MHz": 81.5, "highest_NQR_line_MHz": 13.5}, "V1": {"Vzz_1e21_V_per_m2": -5.8, "asymmetry": 0.08, "isotope": "51V", "quadrupole_coupling_size_MHz": 7.29, "highest_NQR_line_MHz": 1.56}, "V2": {"Vzz_1e21_V_per_m2": -4.98, "asymmetry": 0.47, "isotope": "51V", "quadrupole_coupling_size_MHz": 6.26, "highest_NQR_line_MHz": 1.31}, "V3": {"Vzz_1e21_V_per_m2": -5.59, "asymmetry": 0.09, "isotope": "51V", "quadrupole_coupling_size_MHz": 7.02, "highest_NQR_line_MHz": 1.5}, "Se": {"Vzz_1e21_V_per_m2": -9.93, "asymmetry": 0.01}, "S1": {"Vzz_1e21_V_per_m2": -5.05, "asymmetry": 0.62, "isotope": "33S", "quadrupole_coupling_size_MHz": 8.47, "highest_NQR_line_MHz": 4.5}, "S2": {"Vzz_1e21_V_per_m2": -3.87, "asymmetry": 0.78, "isotope": "33S", "quadrupole_coupling_size_MHz": 6.5, "highest_NQR_line_MHz": 3.56}, "S3": {"Vzz_1e21_V_per_m2": -5.3, "asymmetry": 0.03, "isotope": "33S", "quadrupole_coupling_size_MHz": 8.89, "highest_NQR_line_MHz": 4.44}}}, "ground_state": {"method": "r²SCAN+rVV10", "program": "dft", "energy_above_hull_meV_per_atom": 57, "magnetic_order": "ferrimagnetic", "kind_of_order_is_decided_in_this_method": false}, "notes_on_the_results": {"notes": ["By Löwdin's projections, Nb's d orbitals hold 3.98 electrons, and dxy + dx²−y² − (dxz + dyz)/2 − dz² is −0.01, with z along the axis of Vzz. These counts move charge from anions to cations, so they compare only between sites with like neighbours, and to about 0.03 electron. A positive imbalance makes Vzz more positive, but uneven p orbitals, which aren't counted, often outweigh it.", "At V1, V2, V3, Se, S1, S2 and S3, a coarser mesh of k-points may change the gradient by up to a quarter, or by 0.04 × 10²¹ V/m² where it is small.", "The remaining notes are on the crystal's structure and ground state.", "The magnetic order is undecided, since the lowest states are too close to rank with confidence.", "The ground state's bands, in r²SCAN+rVV10, touch or overlap only slightly, and that functional can close a real gap."]}, "run_times": {"this_property": ["r²SCAN+rVV10 single point with electric field gradients, 2 runs (12 atoms, spin-polarised): 69 s (396 k-points) and 1.9 min (840 k-points) on 16 vCPUs.", "r²SCAN+rVV10 single point (12 atoms, 384 k-points, spin-polarised): 90 s on 16 vCPUs (AMD EPYC).", "Together these used 73 vCPU-minutes."]}}